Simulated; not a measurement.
{"formula": "Sr2Pd6BiSb", "space_group": "C2/m", "property": "relaxed structure and formation energy", "method": {"name": "r²SCAN", "program": "our DFT code", "known_error": "On compounds other than oxides and halides in our tests, it missed measured formation enthalpies by 0.06 eV per atom and volumes by 1.6% on average. Its competing phases and elements may have used any of our builds. Put on one zero, their energies agreed within 0.13 meV per atom in nine of ten, but about one magnetic run in fifty ended in another state."}, "notes": ["A learned potential took the relaxation's first steps, and DFT finished it. No distortion of lower symmetry was looked for, except any that an order of spins or orbitals brings, so the crystal may be unstable against one.", "The values with spin–orbit coupling rest on a further run, with no atom moved. All the others leave it out. In our tests on six compounds, our DFT code and VASP differed by 0.01 eV per atom on average in the coupling's effect on the formation energy.", "The hull is built from a list of measured and predicted phases of these elements, in the same method. Most of those were relaxed by a learned potential and then loosely by DFT, which in a few left the potential's cell as it was.", "In our tests the cohesive energies of 22 transition metals missed by 0.4 eV per atom on average, and a compound carries its elements' errors in proportion.", "Without spin–orbit coupling, which lowers free atoms of Tl, Pb, Bi and Po, the cohesive energy is too high.", "The states at the Fermi level are averaged over about 0.1 eV.", "A label such as Pd1 counts that element's sites, in the structure's order.", "Our list of phases has no other structure of this formula, so none was compared."], "values": {"formation_energy_eV_per_atom": -0.579, "energy_above_hull_meV_per_atom": 72, "cohesive_energy_eV_per_atom": 3.88, "band_gap_eV": 0.0, "states_at_fermi_level_per_eV_per_atom": 0.41, "unenhanced_sommerfeld_coefficient_mJ_per_K2_per_mol_of_atoms": 0.96, "density_g_per_cm3": 8.22, "volume_Å3_per_atom": 23.11, "magnetic_order": "none", "formation_energy_with_spin_orbit_eV_per_atom": -0.564, "band_gap_with_spin_orbit_eV": 0.0, "states_at_fermi_level_with_spin_orbit_per_eV_per_atom": 0.41, "dimensions_of_bonding": 3, "is_polar": false, "nearest_neighbours_Å": {"Pd–Sb": 2.6, "Pd–Bi": 2.69, "Sr–Pd": 3.27}, "neighbours": {"Sr": "11 Pd at 3.27 to 3.67 Å, 2 Sb at 3.63 Å and 2 Bi at 3.63 Å", "Pd1": "1 Sb at 2.66 Å, 1 Bi at 2.76 Å, 6 Pd (2 at 2.77, 2 at 2.78 and 2 at 3.24 Å) and 3 Sr (2 at 3.27 and 1 at 3.33 Å)", "Pd2": "1 Sb at 2.60 Å, 1 Bi at 2.69 Å, 4 Pd at 2.77 to 2.81 Å and 4 Sr at 3.29 to 3.67 Å", "Bi": "6 Pd (4 at 2.69 and 2 at 2.76 Å) and 4 Sr at 3.63 Å", "Sb": "6 Pd (4 at 2.60 and 2 at 2.66 Å) and 4 Sr at 3.63 Å"}, "lowest_mixture_of_other_formulas": [{"formula": "Sr2Pd9Sb3", "space_group": "Cmcm", "share_of_atoms": 0.467, "formation_energy_eV_per_atom": -0.657, "structure_is_by_analogy": true}, {"formula": "SrPd2Bi", "space_group": "Pna2_1", "share_of_atoms": 0.4, "formation_energy_eV_per_atom": -0.682, "structure_is_by_analogy": true}, {"formula": "SrPd3", "space_group": "R-3m", "share_of_atoms": 0.133, "formation_energy_eV_per_atom": -0.54, "structure_is_from": "Alexandria"}], "energy_above_that_mixture_meV_per_atom": 72}, "structure": {"cell": {"a": 12.65, "b": 5.593, "c": 8.991, "beta": 133.4}, "sites": [["Sr", "4i", 0.2483, 0, 0.7784], ["Pd", "4i", 0.2515, 0, 0.411], ["Pd", "8j", 0.0045, 0.2509, 0.2598], ["Bi", "2a", 0, 0, 0], ["Sb", "2d", 0, 0.5, 0.5]], "relaxed_in": "r²SCAN", "before_relaxation": {"source": "a calculated one from the Alexandria database", "space_group": "C2/m", "cell": {"a": 12.691, "b": 5.678, "c": 9.048, "beta": 133.5}, "sites": [["Sr", "4i", 0.2482, 0, 0.7746], ["Pd", "4i", 0.2515, 0, 0.413], ["Pd", "8j", 0.0009, 0.251, 0.2563], ["Bi", "2a", 0, 0, 0], ["Sb", "2d", 0, 0.5, 0.5]]}}, "notes_on_the_results": {"notes": ["The formation energy is relative to fcc Sr (ferromagnetic in r²SCAN, unlike the real metal; the moments lower that metal by about 8 meV per Sr atom), fcc Pd (ferromagnetic in r²SCAN, unlike the real metal; the moments lower that metal by about 10 meV per Pd atom), rhombohedral Bi and rhombohedral Sb.", "No lower state came from starting with parallel spins."]}, "run_times": {"relaxation_and_ground_state": ["The learned potential PET-MAD, first guess at the structure, which DFT may not use (10 atoms): 13 s on 4 vCPUs (Intel Xeon).", "Our DFT code, r²SCAN single point, 2 runs (10 atoms): 16 s (45 k-points, spin-polarised) and 27 s (160 k-points, light settings) on 4 vCPUs.", "Our DFT code, r²SCAN single point, 3 runs (10 atoms): from 7 s (160 k-points, spin-polarised, light settings) to 11 s (384 k-points) on 16 vCPUs (AMD EPYC), summing to 27 s.", "Our DFT code, r²SCAN relaxation, 2 runs (10 atoms, 5 steps): 12 s (180 k-points) and 21 s (384 k-points) on 16 vCPUs (AMD EPYC).", "Our DFT code, r²SCAN single point with band energies (10 atoms, 240 k-points, bands at 276 k-points): 26 s on 16 vCPUs (AMD EPYC).", "Our DFT code, r²SCAN single point with density of states (10 atoms, 108 k-points, 864-point k-mesh for the density of states): 31 s on 16 vCPUs (AMD EPYC).", "Our DFT code, r²SCAN+SOC single point with density of states (10 atoms, 108 k-points, 864-point k-mesh for the density of states): 58 s on 16 vCPUs (AMD EPYC).", "Together these used 50 vCPU-minutes."]}}